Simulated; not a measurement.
{"material": "amorphous As₃₆Ga₁₉Se₄₅", "family": "infrared chalcogenide glasses", "design": {"base": "Se", "second": "As", "second_percent": 36, "third": "Ga", "third_percent": 19, "fourth": null, "fourth_percent": 0}, "nominal_atomic_percent": {"As": 36.0, "Ga": 19.0, "Se": 45.0}, "method": "A learned potential (a NEP) cooled 6 melts of about 100 atoms (starting temperature 1200 K) at 0.7 K/ps, under 0.3 GPa, and another, PET-MAD, annealed them. r²SCAN+rVV10 then relaxed each glass's atoms and volume at 0 K. The melts were cooled under a load, which was chosen to bring six trial glasses near their measured densities. So fast a quench leaves more disorder than a real glass has, and the composition may really crystallise or unmix. VASP then calculated the cells in r²SCAN+rVV10 at one k-point, without spin. A learned potential proposes how the ions follow a strain or a field, and directions in which it slides are pinned. That can leave one cell's modulus a fifth too high. The moduli are Voigt's averages, an upper bound. Neighbours are counted within 0.4 Å of the sum of their covalent radii but not across four-membered rings, and their means are over the atoms. The mean bond length averages each kind of bond's median. The formation energy is from the elements' crystals and molecules, with no correction. The electrons' responses are plain r²SCAN's. The spectrum is of independent electrons on a finer mesh, with the empty bands raised by HSE06's shift. Tauc's line is fitted where α is 100,000 to 400,000 per cm. The index is at 1550 nm, from that spectrum alone. The index leaves out the defects' absorption, below the Tauc gap or under 0.25 eV in r²SCAN. A nearly gapless cell's index can be a fifth from the others'.", "check_against_measurements": {"summary": "Against measurements on chalcogenide films and glasses, this method's mean error, and its root-mean-square error in a change, were: density 3% low and 4% (32 cases, and 1 with no value); Young's modulus 14% low and 20% (32 cases); index 7% high and 11% (18 cases); dielectric constant κ 4% high and 24% (8 cases, and 2 with no value); Tauc gap 22% low and 29% (27 cases). Over amorphous materials of all sorts, they were 1% high and 2% for 50 bond lengths, and 1% high and 13% for 53 coordination numbers. Between like materials the Tauc gap did no better than predicting no change. There were too few cases to judge dielectric constant κ. No formation energy or thermal conductivity was compared.", "properties": {"density": {"bar": "met", "least_change_taken_as_resolved": "10%"}, "Young's modulus": {"bar": "missed, with an error in a change of 20%, against a bar of 13% and 44% for predicting no change", "least_change_taken_as_resolved": "22%"}, "refractive index": {"bar": "missed, with an error in a change of 11%, against a bar of 3.5% and 22% for predicting no change", "least_change_taken_as_resolved": "13%"}, "mean bond length": {"bar": "missed, with an error in a change of 2.7% among films, against a bar of 2% and 22% for predicting no change", "least_change_taken_as_resolved": "4%"}, "mean coordination number": {"bar": "missed, with an error in a change of 13% (15% among films), against a bar of 10% and 69% for predicting no change", "least_change_taken_as_resolved": "17%"}}, "failed": {"Tauc gap, between like materials": "an error in a change of 29%, against a bar of 9% and 24% for predicting no change"}}, "remarks": ["Tauc's line is fitted to the cells' mean r²SCAN spectrum of independent electrons, raised by that much, where α is 100,000 to 400,000 cm⁻¹."], "density_g_per_cm3": {"mean": 4.673, "standard_error": 0.029, "cells": 6}, "youngs_modulus_gpa": {"mean": 26.199, "standard_error": 1.471, "cells": 6}, "refractive_index": {"mean": 3.0, "standard_error": 0.043, "cells": 4}, "static_dielectric_constant": {"mean": 13.653, "standard_error": 0.676, "cells": 2}, "tauc_gap_ev": {"mean": 1.312, "standard_error": 0.052, "cells": 4}, "mean_coordination": {"mean": 2.93, "standard_error": 0.004, "cells": 6}, "mean_bond_length_angstrom": {"mean": 2.449, "standard_error": 0.002, "cells": 6}, "formation_energy_ev_per_atom": {"mean": -0.253, "standard_error": 0.005, "cells": 6}, "neighbours": {"As": {"As": {"number": 2.046, "median_distance_angstrom": 2.5}, "Ga": {"number": 0.097, "median_distance_angstrom": 2.483}, "Se": {"number": 0.935, "median_distance_angstrom": 2.42}}, "Ga": {"As": {"number": 0.184, "median_distance_angstrom": 2.483}, "Se": {"number": 3.816, "median_distance_angstrom": 2.434}}, "Se": {"As": {"number": 0.748, "median_distance_angstrom": 2.42}, "Ga": {"number": 1.611, "median_distance_angstrom": 2.434}}}, "spectrum": {"note": "Near and below the gap it includes the defect states that so fast a quench leaves.", "photon_energy_ev": [0.3, 0.8, 1.3, 1.8, 2.3, 2.8, 3.3, 3.8, 4.3], "epsilon_2": [0.0, 1.796, 1.16, 2.003, 4.229, 6.444, 8.208, 9.49, 10.275]}, "notes_on_the_results": {"remarks": ["Cell 2 gave no response to a field. Its gap in r²SCAN is under 0.25 eV, which is too narrow for a finite field.", "Cell 3 gave no response to a field. Its Born charges missed their sum rule by over 0.1 e an atom, as a stalled run's can, and it is left out.", "HSE06's highest filled and lowest empty levels at Γ, which may be a defect's, lie 1.72, 0.20, 0.53, 1.18 eV apart in the cells. It puts the six levels on each side of the gap 0.43 eV further apart, on average, than r²SCAN does.", "The cells' own indices are 2.945, 2.929, 3.009, 3.115, and those cells' mean density is 4.688 g/cm³."]}, "run_times": ["melt and quench on a learned NEP in LAMMPS, and an anneal on PET-MAD-S 1.6, 6 runs (98 to 102 atoms): 1,170 to 1,268 s each on 4 vCPUs (AMD EPYC).", "r²SCAN+rVV10 relaxation in VASP, 6 runs (98 to 102 atoms): 282 to 856 s each on 16 vCPUs (AMD EPYC, Intel Xeon).", "r²SCAN response to a field in VASP, 3 runs (98 to 102 atoms): 934 to 2,767 s each on 16 vCPUs (AMD EPYC, Intel Xeon).", "r²SCAN+rVV10 force constants in VASP, 2 runs (98 to 102 atoms): 391 to 683 s each on 16 vCPUs (AMD EPYC, Intel Xeon).", "r²SCAN+rVV10 elastic constants in VASP, 6 runs (98 to 102 atoms): 539 to 899 s each on 16 vCPUs (Intel Xeon).", "HSE06 levels in VASP, 4 runs (98 to 102 atoms): 136 to 1,014 s each on 16 vCPUs (AMD EPYC, Intel Xeon).", "r²SCAN optical spectrum in VASP, 4 runs (98 to 102 atoms): 361 to 623 s each on 16 vCPUs (AMD EPYC, Intel Xeon).", "r²SCAN response to a field in VASP, with no result: 90 s on 16 vCPUs (Intel Xeon)."]}